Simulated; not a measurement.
{"formula": "Cd2TeSe", "space_group": "P-4m2", "property": "vacancy", "of": {"defect": "Se vacancy", "charge": 0}, "method": {"name": "r²SCAN+rVV10 supercell, relaxed in a fixed cell", "program": "dft", "known_error": "In 25 pure metals the vacancy's energy was 0.3 eV from the measured one on average and up to 1.1 eV off, and five vacancies other than O's in compounds with a gap were 0.2 to 1.1 eV too low; no alloy or metallic compound was checked, and of magnetic compounds only two oxides, whose O vacancies were 0.3 and 0.9 eV too high."}, "notes": ["It is in a supercell of 64 atoms that repeats every 12.6 Å.", "In the compound the chemical potential of Se is at most its element's, and wherever it is lower, the vacancy costs less by as much.", "Only the neutral defect was calculated, though in a crystal with a gap a charged one may cost less.", "The values leave out spin–orbit coupling.", "The remaining notes are on the crystal's structure and ground state.", "Without spin–orbit coupling, a narrow gap in r²SCAN+rVV10 of a compound of Sb, Te, Hg or Tl can be too wide as well as too narrow.", "With spin–orbit coupling a gap in r²SCAN+rVV10 is usually too narrow, so it needn't be nearer the real one than the gap without."], "structure": {"cell": {"a": 4.47, "c": 6.284}, "sites": [["Cd", "2g", 0, 0.5, 0.2679], ["Te", "1a", 0, 0, 0], ["Se", "1c", 0.5, 0.5, 0.5]], "relaxed_in": "r²SCAN+rVV10", "starting_structure": "a calculated one from the Materials Project"}, "values": {"formation_energy_with_its_atom_put_in_its_element_eV": 3.02, "the_same_with_no_atom_moved_eV": 3.88, "element_as": "trigonal Se (space group P3_121)", "change_of_net_moment_muB": 0.0}, "ground_state": {"method": "r²SCAN+rVV10", "program": "dft", "energy_above_hull_meV_per_atom": 15, "magnetic_order": "none"}, "notes_on_the_results": {"notes": ["Relaxing moves the nearest atoms: 4 Cd by between 0.72 Å inwards and 0.81 Å outwards. The distances that shorten by 0.4 Å or more, to under 3.6 Å, are 2 Cd–Cd from 4.30 to 3.05 Å and 1 Cd–Cd from 4.47 to 3.26 Å.", "The crystal's gap in r²SCAN+rVV10 is 0.92 eV, and the vacancy leaves no level deep in it, and no free electrons or holes. Its filled levels lie in the valence band or near it, so any electrons that it frees lie that low, which doesn't rule out a deep donor.", "A learned potential (PET-OMat) gave DFT its first guess. It also pushed the atoms around this vacancy to look for other minima, and the lowest that it reached in that way led DFT to the form that counts. Such a search can miss a still lower one. Also relaxed: the same site from its first guess, 0.22 eV higher (its largest move is Cd's 0.54 Å and its shortest new contact is Cd–Cd at 3.41 Å)."]}, "run_times": {"this_property": ["The learned potential PET-OMat, relaxations of a supercell with a vacancy (63 atoms, 1 defect position): 33 s on 16 vCPUs (AMD EPYC).", "r²SCAN+rVV10 relaxation in a fixed cell, 3 runs (9 k-points): from 53 s (63 atoms, 6 steps) to 86 s (63 atoms, 5 steps) on 16 vCPUs (AMD EPYC), summing to 3.5 min.", "r²SCAN+rVV10 single point, 5 runs (63 atoms): from 57 s (9 k-points, spin-polarised) to 1.9 min (3×3×3 k-mesh) on 16 vCPUs (AMD EPYC), summing to 6.7 min.", "r²SCAN+rVV10 single point, 4 runs: from 11 s (4 atoms, 144 k-points) to 4.2 min (63 atoms, 9 k-points) on 4 vCPUs (Intel Xeon), summing to 8.4 min.", "r²SCAN+rVV10 single point (63 atoms, 9 k-points, spin-polarised): 3.5 min on 16 vCPUs (AMD EPYC).", "r²SCAN+rVV10 relaxation in a fixed cell (63 atoms, 9 k-points, 7 steps): 95 s on 16 vCPUs (AMD EPYC).", "Together these used 4.8 vCPU-hours.", "Its runs, timed or not, include those on the perfect crystal, but not any shared ones behind its element's energy."]}}